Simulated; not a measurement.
{"material": "amorphous BaO on SiGe₃", "family": "amorphous insulators on silicon, germanium and other cubic channels", "design": {"channel": "SiGe3", "host": "Ba", "guest": null, "share": 0.2, "nitrogen": 0}, "what": "one periodic stack of amorphous BaO and SiGe₃(001), with two interfaces", "formula": "Ba53Ge64O69Si24", "method": "A stack is periodic, with two abrupt interfaces on SiGe₃(001), and has no native oxide, interlayer, hydrogen or fixed charge. The insulator has just enough extra anions to take the electrons of the faces' cut bonds. The channel is an unstrained, ordered cell of eight atoms, and not a random alloy. The insulator was melted and quenched between the faces by the learned potential PET-MAD, with every mass set to 25 u, under restraints that keep the channel whole, its back bonds free of anions, the anions apart and the film unpolarised. Then r²SCAN relaxed it for up to about eight steps at one k-point, with the channel's inner planes held, and lined up the two sides by the potentials at their atoms. The insulator's edges are medians over 6 cells of the glass alone, which PET-MAD quenched and r²SCAN relaxed. They are from PBE0 with 1/ε∞ of exact exchange, in one snapshot of PET-MAD's zero-point and 300 K vibrations. The channel's edges are HSE06's at r²SCAN's lattice, with the valence edge raised as spin–orbit coupling raises r²SCAN's. The code is our DFT code, but for the channel's lattice and spin–orbit shift and the glass's ε∞, which are VASP's.", "check_against_measurements": {"summary": "This method failed its check, against internal photoemission from one group on 12 channels and photoemission from seven groups on silicon. Between channels, a change in the insulator's conduction edge over the channel's valence edge was 0.68 eV off (root mean square), where 0.5 was allowed and predicting no change gives 0.70. A change of insulator was 0.69 eV off for electrons, against 0.64, and 0.87 for holes, against 0.92. Without silica, both were about twice as far off as predicting no change. Against internal photoemission, the conduction edges of insulators other than silica lay 0.5 eV too low on silicon, on average, and 0.5 eV too high on germanium. Barriers for holes were 0.7 eV too high on average, and Al₂O₃'s and HfO₂'s on silicon 0.9 to 2.3 eV too high. Nine of the alloy channels weren't compared, SiGe among them. The channel's gap, which the barrier for electrons subtracts, is unchecked, as are the density, the permittivity and the bonds.", "properties": {}}, "caveats": ["The potential feels no long-range field, and it sets where the ions near the interface end up, and so the interface's dipole. Melting eight pairs again in r²SCAN moved their mean barriers by up to 0.7 eV, and the standard errors leave that out.", "A stack has a gap if r²SCAN gives it over 0.3 eV at its one k-point. The others are averaged in, and the mean is unsound if they are the majority.", "By our own rule, a cell is partly crystallised if its cations' strongest Bragg peak is over half a perfect crystal's. Glassy ones have 0.15 to 0.4 of it, and some lie between.", "The hybrid's gaps of these glasses can miss those of real films by about 2 eV either way. Silica's is 9.9 eV against a measured 8.9 (Afanas'ev and Stesmans, 2000)."], "this_stack": {"electron_barrier_ev": 1.274, "hole_barrier_ev": 1.605, "r2scan_gap_at_one_k_point_ev": 1.304}, "mean_of_all_stacks": {"electron_barrier_ev": 1.298, "hole_barrier_ev": 1.581, "percent_with_a_gap": 100.0}, "partly_crystallised": false, "strongest_bragg_peak_of_the_cations": 0.33, "mean_atom_of_the_channel_faces": {"bonds_to_insulator_anions": 2.0, "bonds_to_insulator_cations": 0.0, "bonds_along_the_face": 0.0, "share_with_under_four_bonds": 0.0}, "largest_force_left_ev_angstrom": 0.105, "quench_ps": 14.1, "structure_from_learned_potential": {"lattice_angstrom": [[11.229, 0.0, 0.0], [0.0, 11.229, 0.0], [0.0, 0.0, 39.736]], "sites_fractional": [["Ge", 0.0231, 0.0093, 0.3535], ["Ge", 0.2334, 0.2379, 0.3554], ["Ge", 0.0207, 0.5166, 0.3501], ["Ge", 0.2307, 0.7406, 0.3536], ["Ge", 0.5145, 0.0174, 0.3513], ["Ge", 0.7373, 0.2354, 0.3538], ["Ge", 0.5255, 0.512, 0.3504], ["Ge", 0.7388, 0.7353, 0.3527], ["Ge", 0.3707, 0.1276, 0.3178], ["Ge", 0.3731, 0.6233, 0.3193], ["Ge", 0.8768, 0.1198, 0.3195], ["Ge", 0.875, 0.6239, 0.3164], ["Si", 0.1321, 0.3759, 0.3176], ["Si", 0.1302, 0.8777, 0.3163], ["Si", 0.6352, 0.3748, 0.3161], ["Si", 0.6292, 0.8773, 0.3182], ["Si", 0.2515, 0.0007, 0.2826], ["Si", 0.2518, 0.4992, 0.2832], ["Si", 0.7511, 0.9991, 0.2835], ["Si", 0.752, 0.4996, 0.282], ["Ge", 0.0009, 0.2514, 0.2841], ["Ge", 0.0014, 0.7537, 0.2827], ["Ge", 0.501, 0.2527, 0.2832], ["Ge", 0.5004, 0.7521, 0.2841], ["Ge", 0.1264, 0.1236, 0.2473], ["Ge", 0.3736, 0.3764, 0.2473], ["Ge", 0.1264, 0.6236, 0.2473], ["Ge", 0.3736, 0.8764, 0.2473], ["Ge", 0.6264, 0.1236, 0.2473], ["Ge", 0.8736, 0.3764, 0.2473], ["Ge", 0.6264, 0.6236, 0.2473], ["Ge", 0.8736, 0.8764, 0.2473], ["Ge", 0.0014, 0.9986, 0.2112], ["Ge", 0.2486, 0.2514, 0.2112], ["Ge", 0.0014, 0.4986, 0.2112], ["Ge", 0.2486, 0.7514, 0.2112], ["Ge", 0.5014, 0.9986, 0.2112], ["Ge", 0.7486, 0.2514, 0.2112], ["Ge", 0.5014, 0.4986, 0.2112], ["Ge", 0.7486, 0.7514, 0.2112], ["Ge", 0.3736, 0.1236, 0.1758], ["Ge", 0.3736, 0.6236, 0.1758], ["Ge", 0.8736, 0.1236, 0.1758], ["Ge", 0.8736, 0.6236, 0.1758], ["Si", 0.1264, 0.3764, 0.1758], ["Si", 0.1264, 0.8764, 0.1758], ["Si", 0.6264, 0.3764, 0.1758], ["Si", 0.6264, 0.8764, 0.1758], ["Si", 0.2486, 0.9986, 0.1413], ["Si", 0.2486, 0.4986, 0.1413], ["Si", 0.7486, 0.9986, 0.1413], ["Si", 0.7486, 0.4986, 0.1413], ["Ge", 0.0014, 0.2514, 0.1413], ["Ge", 0.0014, 0.7514, 0.1413], ["Ge", 0.5014, 0.2514, 0.1413], ["Ge", 0.5014, 0.7514, 0.1413], ["Ge", 0.1264, 0.1236, 0.106], ["Ge", 0.3736, 0.3764, 0.106], ["Ge", 0.1264, 0.6236, 0.106], ["Ge", 0.3736, 0.8764, 0.106], ["Ge", 0.6264, 0.1236, 0.106], ["Ge", 0.8736, 0.3764, 0.106], ["Ge", 0.6264, 0.6236, 0.106], ["Ge", 0.8736, 0.8764, 0.106], ["Ge", 0.9973, 0.9993, 0.0691], ["Ge", 0.252, 0.2502, 0.068], ["Ge", 0.0029, 0.4944, 0.068], ["Ge", 0.2481, 0.7539, 0.0687], ["Ge", 0.5004, 0.9971, 0.068], ["Ge", 0.7496, 0.2536, 0.0691], ["Ge", 0.4983, 0.5005, 0.0691], ["Ge", 0.7524, 0.7491, 0.0686], ["Ge", 0.367, 0.1158, 0.0312], ["Ge", 0.3728, 0.626, 0.0328], ["Ge", 0.8723, 0.1251, 0.0332], ["Ge", 0.8686, 0.6134, 0.0321], ["Si", 0.1355, 0.3777, 0.0312], ["Si", 0.12, 0.8765, 0.0334], ["Si", 0.6242, 0.3787, 0.0341], ["Si", 0.635, 0.8786, 0.033], ["Si", 0.2168, 0.0116, 0.9969], ["Si", 0.2399, 0.5211, 0.996], ["Si", 0.7334, 0.0228, 0.9975], ["Si", 0.7214, 0.5116, 0.9966], ["Ge", 0.019, 0.233, 0.9985], ["Ge", 0.0116, 0.7296, 0.9987], ["Ge", 0.5154, 0.2362, 0.9998], ["Ge", 0.5197, 0.7402, 0.9989], ["O", 0.4628, 0.9873, 0.3921], ["Ba", 0.152, 0.9892, 0.5094], ["O", 0.0101, 0.5417, 0.8803], ["O", 0.1243, 0.1167, 0.9851], ["O", 0.2261, 0.5339, 0.4679], ["O", 0.4356, 0.8888, 0.7982], ["Ba", 0.8031, 0.0456, 0.8526], ["O", 0.7641, 0.2761, 0.3958], ["O", 0.8198, 0.6931, 0.5346], ["O", 0.6223, 0.1283, 0.3635], ["O", 0.6242, 0.6295, 0.3646], ["O", 0.4921, 0.7897, 0.9572], ["O", 0.5878, 0.4009, 0.7235], ["Ba", 0.2724, 0.7382, 0.937], ["Ba", 0.6885, 0.5572, 0.5004], ["Ba", 0.4434, 0.8792, 0.6809], ["O", 0.3287, 0.0239, 0.633], ["O", 0.7891, 0.7593, 0.3941], ["Ba", 0.0063, 0.2899, 0.531], ["O", 0.9644, 0.4716, 0.3887], ["O", 0.2961, 0.5002, 0.9592], ["Ba", 0.9916, 0.4975, 0.9402], ["O", 0.6226, 0.841, 0.6357], ["O", 0.7842, 0.9898, 0.961], ["Ba", 0.2014, 0.5534, 0.8502], ["Ba", 0.223, 0.4287, 0.671], ["Ba", 0.5051, 0.2507, 0.4164], ["Ba", 0.7137, 0.2897, 0.7695], ["Ba", 0.2247, 0.9164, 0.8469], ["O", 0.6167, 0.3341, 0.887], ["O", 0.1802, 0.4044, 0.5508], ["Ba", 0.4773, 0.184, 0.8553], ["Ba", 0.369, 0.3769, 0.7601], ["O", 0.1806, 0.4051, 0.7991], ["Ba", 0.5374, 0.2273, 0.6829], ["O", 0.5093, 0.5755, 0.5506], ["O", 0.3342, 0.7201, 0.8775], ["Ba", 0.046, 0.646, 0.5111], ["O", 0.9058, 0.2253, 0.8781], ["Ba", 0.8849, 0.1054, 0.4368], ["O", 0.7724, 0.8224, 0.8052], ["Ba", 0.2513, 0.2281, 0.5929], ["O", 0.5488, 0.6831, 0.4645], ["Ba", 0.3334, 0.0672, 0.7641], ["Ba", 0.5258, 0.4735, 0.9284], ["O", 0.3934, 0.4139, 0.6301], ["Ba", 0.0017, 0.745, 0.4218], ["Ba", 0.039, 0.2285, 0.8178], ["O", 0.219, 0.7807, 0.5464], ["Ba", 0.6616, 0.7205, 0.5825], ["O", 0.5994, 0.9003, 0.5475], ["Ba", 0.1843, 0.0965, 0.6815], ["Ba", 0.5085, 0.5666, 0.6917], ["O", 0.8996, 0.5196, 0.465], ["Ba", 0.9217, 0.1391, 0.6233], ["Ba", 0.627, 0.9741, 0.7725], ["O", 0.1001, 0.2553, 0.643], ["O", 0.1529, 0.0535, 0.7965], ["O", 0.1311, 0.6184, 0.9884], ["Ba", 0.2573, 0.0042, 0.4199], ["Ba", 0.7418, 0.7726, 0.9397], ["O", 0.1259, 0.1244, 0.3664], ["O", 0.3618, 0.982, 0.4772], ["Ba", 0.7612, 0.499, 0.4144], ["Ba", 0.6135, 0.8649, 0.4312], ["O", 0.4956, 0.2718, 0.9572], ["Ba", 0.818, 0.9076, 0.5182], ["O", 0.5873, 0.0293, 0.708], ["O", 0.715, 0.6669, 0.8851], ["O", 0.9945, 0.9557, 0.3941], ["O", 0.5998, 0.7452, 0.7183], ["Ba", 0.7429, 0.6569, 0.7624], ["Ba", 0.7536, 0.2252, 0.9324], ["O", 0.8452, 0.4572, 0.7948], ["O", 0.4962, 0.4556, 0.3905], ["Ba", 0.5453, 0.797, 0.8559], ["O", 0.9981, 0.9532, 0.6543], ["Ba", 0.307, 0.7424, 0.7656], ["O", 0.1126, 0.7086, 0.807], ["O", 0.3104, 0.5624, 0.7238], ["O", 0.2041, 0.6929, 0.636], ["O", 0.6262, 0.1191, 0.9894], ["Ba", 0.531, 0.1139, 0.5043], ["Ba", 0.803, 0.4385, 0.8601], ["Ba", 0.4275, 0.79, 0.5157], ["O", 0.3169, 0.2543, 0.7096], ["O", 0.0016, 0.9412, 0.8677], ["O", 0.0545, 0.1051, 0.564], ["O", 0.044, 0.1892, 0.4758], ["Ba", 0.7536, 0.8828, 0.6846], ["O", 0.2605, 0.9497, 0.9629], ["Ba", 0.2859, 0.5816, 0.5872], ["O", 0.966, 0.7411, 0.9566], ["Ba", 0.0901, 0.3875, 0.4401], ["Ba", 0.0374, 0.5422, 0.7699], ["O", 0.0118, 0.849, 0.4787], ["Ba", 0.9761, 0.9122, 0.7789], ["Ba", 0.0917, 0.7749, 0.6881], ["O", 0.9731, 0.273, 0.9579], ["O", 0.2897, 0.0823, 0.8877], ["O", 0.6763, 0.1978, 0.6236], ["Ba", 0.4514, 0.0372, 0.9334], ["O", 0.2791, 0.2679, 0.3965], ["O", 0.5257, 0.3205, 0.4745], ["Ba", 0.166, 0.8888, 0.6042], ["O", 0.7186, 0.0088, 0.4682], ["O", 0.4579, 0.2211, 0.5586], ["Ba", 0.5683, 0.365, 0.5925], ["O", 0.7604, 0.456, 0.9608], ["Ba", 0.078, 0.097, 0.9138], ["Ba", 0.3723, 0.424, 0.5119], ["Ba", 0.5426, 0.0301, 0.6013], ["O", 0.5178, 0.1956, 0.7917], ["O", 0.5885, 0.0029, 0.8804], ["O", 0.1207, 0.6307, 0.3658], ["O", 0.6266, 0.6191, 0.9854], ["O", 0.26, 0.789, 0.3949], ["O", 0.9219, 0.7419, 0.732], ["Ba", 0.3758, 0.609, 0.428], ["O", 0.8429, 0.1098, 0.7904], ["Ba", 0.9146, 0.7362, 0.8556], ["O", 0.2526, 0.895, 0.7206]]}, "structure_after_r2scan": {"lattice_angstrom": [[11.229, 0.0, 0.0], [0.0, 11.229, 0.0], [0.0, 0.0, 39.736]], "sites_fractional": [["Ge", 0.0248, 0.0104, 0.3534], ["Ge", 0.229, 0.2414, 0.3559], ["Ge", 0.0162, 0.5207, 0.3508], ["Ge", 0.2347, 0.7376, 0.3536], ["Ge", 0.5098, 0.0205, 0.3517], ["Ge", 0.7365, 0.2317, 0.3542], ["Ge", 0.526, 0.5097, 0.3507], ["Ge", 0.7325, 0.7365, 0.3532], ["Ge", 0.3689, 0.1313, 0.318], ["Ge", 0.3731, 0.6194, 0.3192], ["Ge", 0.8751, 0.1176, 0.3196], ["Ge", 0.8729, 0.628, 0.3168], ["Si", 0.1265, 0.3773, 0.3184], ["Si", 0.1335, 0.8786, 0.317], ["Si", 0.6371, 0.3754, 0.3166], ["Si", 0.6247, 0.8781, 0.3188], ["Si", 0.2524, 0.0016, 0.2823], ["Si", 0.2492, 0.4977, 0.2831], ["Si", 0.7489, 0.9978, 0.2834], ["Si", 0.7529, 0.5003, 0.2819], ["Ge", 0.9998, 0.2501, 0.284], ["Ge", 0.0029, 0.7553, 0.2828], ["Ge", 0.5022, 0.2539, 0.2831], ["Ge", 0.5, 0.7506, 0.2839], ["Ge", 0.1264, 0.1236, 0.2473], ["Ge", 0.3736, 0.3764, 0.2473], ["Ge", 0.1264, 0.6236, 0.2473], ["Ge", 0.3736, 0.8764, 0.2473], ["Ge", 0.6264, 0.1236, 0.2473], ["Ge", 0.8736, 0.3764, 0.2473], ["Ge", 0.6264, 0.6236, 0.2473], ["Ge", 0.8736, 0.8764, 0.2473], ["Ge", 0.0014, 0.9986, 0.2112], ["Ge", 0.2486, 0.2514, 0.2112], ["Ge", 0.0014, 0.4986, 0.2112], ["Ge", 0.2486, 0.7514, 0.2112], ["Ge", 0.5014, 0.9986, 0.2112], ["Ge", 0.7486, 0.2514, 0.2112], ["Ge", 0.5014, 0.4986, 0.2112], ["Ge", 0.7486, 0.7514, 0.2112], ["Ge", 0.3736, 0.1236, 0.1758], ["Ge", 0.3736, 0.6236, 0.1758], ["Ge", 0.8736, 0.1236, 0.1758], ["Ge", 0.8736, 0.6236, 0.1758], ["Si", 0.1264, 0.3764, 0.1758], ["Si", 0.1264, 0.8764, 0.1758], ["Si", 0.6264, 0.3764, 0.1758], ["Si", 0.6264, 0.8764, 0.1758], ["Si", 0.2486, 0.9986, 0.1413], ["Si", 0.2486, 0.4986, 0.1413], ["Si", 0.7486, 0.9986, 0.1413], ["Si", 0.7486, 0.4986, 0.1413], ["Ge", 0.0014, 0.2514, 0.1413], ["Ge", 0.0014, 0.7514, 0.1413], ["Ge", 0.5014, 0.2514, 0.1413], ["Ge", 0.5014, 0.7514, 0.1413], ["Ge", 0.1264, 0.1236, 0.106], ["Ge", 0.3736, 0.3764, 0.106], ["Ge", 0.1264, 0.6236, 0.106], ["Ge", 0.3736, 0.8764, 0.106], ["Ge", 0.6264, 0.1236, 0.106], ["Ge", 0.8736, 0.3764, 0.106], ["Ge", 0.6264, 0.6236, 0.106], ["Ge", 0.8736, 0.8764, 0.106], ["Ge", 0.9975, 0.9992, 0.0699], ["Ge", 0.2512, 0.2499, 0.0688], ["Ge", 0.0025, 0.495, 0.0688], ["Ge", 0.2481, 0.753, 0.0694], ["Ge", 0.5, 0.9975, 0.0687], ["Ge", 0.7498, 0.2528, 0.0699], ["Ge", 0.4988, 0.5005, 0.0699], ["Ge", 0.7511, 0.7493, 0.0694], ["Ge", 0.3662, 0.1158, 0.0321], ["Ge", 0.3721, 0.6245, 0.0337], ["Ge", 0.8708, 0.1233, 0.0342], ["Ge", 0.8671, 0.6135, 0.0333], ["Si", 0.1331, 0.3769, 0.0325], ["Si", 0.1195, 0.8757, 0.0345], ["Si", 0.6248, 0.3784, 0.0352], ["Si", 0.6332, 0.8782, 0.0339], ["Si", 0.2145, 0.0126, 0.9985], ["Si", 0.2351, 0.5217, 0.9977], ["Si", 0.7304, 0.0231, 0.9987], ["Si", 0.7201, 0.5129, 0.9979], ["Ge", 0.0157, 0.2338, 0.0001], ["Ge", 0.0087, 0.7305, 0.0003], ["Ge", 0.5144, 0.237, 0.0015], ["Ge", 0.5176, 0.7399, 0.0002], ["O", 0.4497, 0.996, 0.3919], ["Ba", 0.1018, 0.9599, 0.5091], ["O", 0.9986, 0.5457, 0.8813], ["O", 0.1212, 0.1174, 0.9877], ["O", 0.1814, 0.508, 0.4661], ["O", 0.4168, 0.9017, 0.8027], ["Ba", 0.7928, 0.0469, 0.853], ["O", 0.7718, 0.2684, 0.396], ["O", 0.7643, 0.6562, 0.5338], ["O", 0.6219, 0.1258, 0.365], ["O", 0.6165, 0.6327, 0.3657], ["O", 0.4869, 0.7861, 0.9589], ["O", 0.5532, 0.3967, 0.7206], ["Ba", 0.2648, 0.7401, 0.9379], ["Ba", 0.6307, 0.5148, 0.499], ["Ba", 0.4438, 0.8795, 0.6836], ["O", 0.2951, 0.9944, 0.6329], ["O", 0.7774, 0.7668, 0.3947], ["Ba", 0.9589, 0.2634, 0.5271], ["O", 0.9545, 0.4899, 0.3901], ["O", 0.2881, 0.4993, 0.9608], ["Ba", 0.9893, 0.496, 0.9407], ["O", 0.5981, 0.8024, 0.6396], ["O", 0.7812, 0.9895, 0.9624], ["Ba", 0.1884, 0.5584, 0.8498], ["Ba", 0.1877, 0.4018, 0.6691], ["Ba", 0.4955, 0.2372, 0.4169], ["Ba", 0.6929, 0.3022, 0.7679], ["Ba", 0.2118, 0.9176, 0.846], ["O", 0.6004, 0.3401, 0.8879], ["O", 0.1339, 0.3741, 0.5481], ["Ba", 0.4663, 0.1851, 0.8539], ["Ba", 0.342, 0.3717, 0.7573], ["O", 0.1593, 0.4091, 0.8], ["Ba", 0.5187, 0.2127, 0.6825], ["O", 0.459, 0.544, 0.5482], ["O", 0.3237, 0.7237, 0.8788], ["Ba", 0.9939, 0.6122, 0.5093], ["O", 0.8924, 0.2295, 0.8805], ["Ba", 0.8471, 0.0663, 0.4346], ["O", 0.7576, 0.835, 0.8068], ["Ba", 0.2094, 0.2005, 0.5907], ["O", 0.5015, 0.6516, 0.4623], ["Ba", 0.31, 0.0635, 0.7636], ["Ba", 0.5147, 0.4772, 0.9297], ["O", 0.3453, 0.3842, 0.625], ["Ba", 0.9897, 0.7338, 0.4193], ["Ba", 0.0198, 0.2317, 0.8181], ["O", 0.1742, 0.7521, 0.5465], ["Ba", 0.6107, 0.6908, 0.5815], ["O", 0.5512, 0.8723, 0.5466], ["Ba", 0.156, 0.0683, 0.6798], ["Ba", 0.4688, 0.5633, 0.69], ["O", 0.8639, 0.4698, 0.4679], ["Ba", 0.888, 0.1224, 0.6206], ["Ba", 0.6138, 0.9893, 0.7739], ["O", 0.0669, 0.2304, 0.6429], ["O", 0.129, 0.0551, 0.7969], ["O", 0.1277, 0.6198, 0.9912], ["Ba", 0.2389, 0.9941, 0.4194], ["Ba", 0.7376, 0.7746, 0.9396], ["O", 0.1193, 0.1308, 0.3677], ["O", 0.3126, 0.9593, 0.4781], ["Ba", 0.7457, 0.4886, 0.4146], ["Ba", 0.5684, 0.8304, 0.4268], ["O", 0.4914, 0.2741, 0.9594], ["Ba", 0.7642, 0.8686, 0.5147], ["O", 0.5968, 0.0193, 0.7093], ["O", 0.7046, 0.6681, 0.8858], ["O", 0.0005, 0.9479, 0.3933], ["O", 0.5193, 0.7206, 0.7304], ["Ba", 0.715, 0.6676, 0.7638], ["Ba", 0.7459, 0.2289, 0.9321], ["O", 0.813, 0.4769, 0.7948], ["O", 0.5039, 0.4441, 0.3902], ["Ba", 0.5344, 0.8033, 0.8564], ["O", 0.968, 0.9378, 0.6537], ["Ba", 0.3221, 0.7351, 0.7651], ["O", 0.0904, 0.7114, 0.8088], ["O", 0.2531, 0.5559, 0.7215], ["O", 0.162, 0.6595, 0.6364], ["O", 0.6243, 0.1204, 0.9916], ["Ba", 0.4878, 0.0832, 0.5036], ["Ba", 0.7865, 0.4476, 0.8606], ["Ba", 0.3783, 0.7598, 0.5132], ["O", 0.2936, 0.2304, 0.7101], ["O", 0.9888, 0.944, 0.8708], ["O", 0.0093, 0.0842, 0.5635], ["O", 0.0028, 0.1522, 0.4739], ["Ba", 0.7676, 0.8702, 0.6803], ["O", 0.2581, 0.9514, 0.9644], ["Ba", 0.2362, 0.5536, 0.585], ["O", 0.9631, 0.741, 0.9584], ["Ba", 0.0469, 0.3563, 0.4387], ["Ba", 0.0216, 0.5487, 0.7701], ["O", 0.9622, 0.8156, 0.4777], ["Ba", 0.9569, 0.9161, 0.7768], ["Ba", 0.098, 0.7364, 0.6926], ["O", 0.9676, 0.2728, 0.9598], ["O", 0.2815, 0.0874, 0.8881], ["O", 0.6353, 0.1775, 0.6234], ["Ba", 0.4415, 0.0461, 0.933], ["O", 0.2729, 0.2805, 0.3966], ["O", 0.4934, 0.3021, 0.476], ["Ba", 0.1273, 0.8586, 0.6051], ["O", 0.6673, 0.9779, 0.4651], ["O", 0.419, 0.1796, 0.5596], ["Ba", 0.5226, 0.339, 0.5897], ["O", 0.7595, 0.4587, 0.9621], ["Ba", 0.0677, 0.0984, 0.9144], ["Ba", 0.3194, 0.3973, 0.5094], ["Ba", 0.5039, 0.0049, 0.6005], ["O", 0.4991, 0.2045, 0.79], ["O", 0.5828, 0.0086, 0.8824], ["O", 0.1238, 0.6286, 0.366], ["O", 0.6244, 0.6195, 0.9877], ["O", 0.2718, 0.7785, 0.3949], ["O", 0.8902, 0.7514, 0.7296], ["Ba", 0.3366, 0.5651, 0.424], ["O", 0.8224, 0.1234, 0.7916], ["Ba", 0.9047, 0.7405, 0.8547], ["O", 0.2443, 0.8832, 0.7226]]}, "definitions": "The barrier for holes is the channel's valence edge less the insulator's, and that for electrons is the insulator's conduction edge less the channel's. By our own rule, the glass's valence edge passes over one filled level for every 20 anions, which in oxides usually puts it 0.2 to 0.7 eV under the highest, and with nitrogen can put it further. Its conduction edge passes over up to as many empty levels that are spread over fewer than ten atoms.", "run_times": ["r²SCAN and HSE06 on the channel's crystal in our DFT code (8 atoms): 227 s on 16 vCPUs (AMD EPYC).", "melt, quench and vibrations of the glass with PET-MAD, 6 runs (88 atoms): 935 to 1,506 s each on 4 vCPUs (AMD EPYC).", "r²SCAN relaxation of the glass in our DFT code, 6 runs (88 atoms): 201 to 2,735 s each on 16 vCPUs (AMD EPYC, Intel Xeon).", "levels of the glass in our DFT code, once with HSE06 and twice with dielectric-dependent PBE0, 6 runs (88 atoms): 299 to 526 s each on 16 vCPUs (AMD EPYC, Intel Xeon).", "melt and quench of the insulator on the channel with PET-MAD, 10 runs (210 atoms): 761 to 1,339 s each on 16 vCPUs (AMD EPYC, Intel Xeon).", "r²SCAN relaxation of the stack in our DFT code, 10 runs (210 atoms): 324 to 861 s each on 16 vCPUs (AMD EPYC, Intel Xeon)."]}